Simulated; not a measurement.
{"molecule": "SiFBr", "what": "The cross section and rate for the ionisation of bromofluorosilylene by electrons, with its polarisability, in the gas", "formula": "BrFSi", "about": "Each species is calculated as one molecule in vacuum, in its lowest form found. Molecules are chosen to fill series, and some have never been made.", "series": ["The ions of MFBr, in the gas", "The ions of SiBrX, in the gas", "The ions of SiFX, in the gas", "The ions of SiHₙFBr, in the gas", "The ions of SiFₙBr, in the gas", "The ions of SiF₂₋ₙBrₙ, in the gas", "The ions of SiFClₙBr, in the gas", "The ions of SiFBrₙ, in the gas", "The ions of SiFBrIₙ, in the gas"], "method": {"structure": "The lowest form found of the neutral, a singlet, from starts that the learned potential OrbMol-v2 proposed. It was relaxed in ωB97X-D3(BJ), in PySCF.", "cross_section": "The binary-encounter-Bethe (BEB) model of Kim and Rudd (Phys. Rev. A 50, 3954), a formula with no fitted constant, on the binding and kinetic energies of Hartree–Fock orbitals from PySCF 2.15.1. Those are in def2-TZVP. The level with the largest share (94%) of the orbital that ωB97X-D3(BJ)'s ion lacks is moved to ωB97M-V's vertical ionisation energy, as is any that lies above that, and the others keep Hartree–Fock's energies, which are often too deep. The rates depend strongly on those levels, so they're rougher than the peak. It's the total over all the ions that a collision gives, but leaves out excitation followed by autoionisation. Orbitals of like energies are listed together. Atoms beyond Ne have that basis uncontracted, and SBKJC core potentials, after Huo and Kim (Chem. Phys. Lett. 319, 576). Ionisation from those cores is left out.", "on_G₀W₀'s_levels": "The same sum, on ωB97X-D3(BJ)'s orbitals in that basis, with their binding energies from PySCF's G₀W₀ (density-fitted, by analytic continuation), and with no level moved. Each estimates a band of the photoelectron spectrum, without spin–orbit coupling, though beyond about 20 eV a real band often breaks up into satellites. Levels that DFT puts deeper than 40 eV only keep DFT's energies, and are marked so. A level's make-up is Löwdin's, in the free atoms' orbitals.", "dipole_and_polarisability": "ωB97M-V without its VV10 term, in PySCF, with all electrons in x2c-TZVPPall and diffuse functions. The polarisability is the electronic part alone, from the dipole in small static fields."}, "checks_against_measurements": ["On 13 measured peak cross sections of main-group molecules (etchants, CO2 and halides of Si, Ga, Ge and Sn), BEB on Hartree–Fock's levels is off by a mean of 1.54 Å² (20.6%), and it misses the limits that were set beforehand (20% in values, 50% in their differences, and 85% of those with the right sign). Its mean signed error is -9.8%, and its largest is 3.71 Å². Its differences between related molecules are 38% off, and 10 of the 11 that are clearly not zero have the right sign. On those 13, BEB on G₀W₀'s levels is off by 22.7%, and misses the limits too. On 7 more (alcohols, oxides of nitrogen and C2H2), which are too few to judge, the two are off by 12.5% and 20.6%, or 16.1% and 19.5% with a rough value for SiMe4.", "The rates, and the cross sections away from the peak, aren't checked.", "On 240 measured photoelectron bands up to 20 eV, of 50 small closed-shell molecules with no metal (matched in order), G₀W₀ is off by a mean of 0.24 eV (1.6%) and at most 1.0 eV, which passes the limit of 3% that was set beforehand. On 58 measured first bands of closed shells, many with heavy atoms, G₀W₀ is off by a mean of 0.15 eV (1.3%) and at most 0.5 eV, which passes the limit of 3% that was set beforehand. Radicals' aren't checked.", "On 16 measured polarisabilities (of hydrides, halides, three metallocenes and OsO4), ωB97M-V is off by a mean of 0.31 Å³ (3.6%), which passes the limit of 6% that was set beforehand, as do its trends. Its mean signed error is -2.2%, and its largest is 0.93 Å³. Its differences between related molecules are 11% off, and 23 of the 23 that are clearly not zero have the right sign."], "vertical_ionisation_energy_eV": {"ωB97M-V": 10.21, "PBE0-D3(BJ)": 10.09, "r²SCAN-D4": 9.97, "B2GP-PLYP-D3(BJ)": 10.13, "CCSD(T)": 10.25}, "Hartree–Fock_orbitals_[binding_eV,kinetic_eV,electrons]": [[10.2, 18.6, 2, "moved to the ionisation energy"], [11.9, 18.4, 4], [15.4, 24.0, 2], [18.6, 78.6, 4], [21.0, 68.4, 2], [28.4, 13.1, 2], [43.8, 102.6, 2], [715.9, 1013.4, 2]], "BEB_cross_section_Å²": {"12 eV": 0.329, "15 eV": 1.49, "20 eV": 3.28, "30 eV": 5.67, "50 eV": 7.43, "70 eV": 7.7, "100 eV": 7.37, "200 eV": 5.75, "500 eV": 3.35, "1000 eV": 2.03}, "its_peak": {"eV": 68, "Å²": 7.7}, "BEB_rate_coefficient_for_Maxwellian_electrons_m³_per_s": {"kT = 2 eV": {"value": 2.2e-16, "with_the_methods'_highest_and_lowest_ionisation_energies": [2.2e-16, 2.5e-16]}, "kT = 3 eV": {"value": 1.9e-15, "with_the_methods'_highest_and_lowest_ionisation_energies": [1.8e-15, 2e-15]}, "kT = 5 eV": {"value": 1.2e-14, "with_the_methods'_highest_and_lowest_ionisation_energies": [1.2e-14, 1.2e-14]}, "kT = 10 eV": {"value": 5.8e-14, "with_the_methods'_highest_and_lowest_ionisation_energies": [5.8e-14, 5.9e-14]}}, "on_G₀W₀'s_levels": {"G₀W₀_levels_[binding_eV,kinetic_eV,electrons,make-up]": [[10.3, 21.3, 2, "35% Si 3s, 33% Br 4p"], [11.4, 21.2, 2, "89% Br 4p"], [11.5, 18.4, 2, "91% Br 4p"], [14.6, 33.5, 2, "42% Br 4p, 24% F 2p"], [16.4, 76.0, 4, "89% F 2p"], [18.8, 61.6, 2, "67% F 2p"], [24.3, 13.3, 2, "85% Br 4s"], [37.5, 102.8, 2, "87% F 2s"], [674.2, 1012.9, 2, "100% F 1s", "DFT's"]], "BEB_cross_section_Å²": {"12 eV": 0.411, "15 eV": 1.61, "20 eV": 3.56, "30 eV": 6.15, "50 eV": 8.04, "70 eV": 8.33, "100 eV": 7.98, "200 eV": 6.23, "500 eV": 3.63, "1000 eV": 2.19}, "its_peak": {"eV": 68, "Å²": 8.33}, "BEB_rate_coefficient_for_Maxwellian_electrons_m³_per_s": {"kT = 2 eV": 2.4e-16, "kT = 3 eV": 2e-15, "kT = 5 eV": 1.3e-14, "kT = 10 eV": 6.3e-14}, "agreement": "Its first level, at 10.25 eV, is within 1% of ωB97M-V's vertical ionisation energy without its spin–orbit shift. Its peak is 8% above that on Hartree–Fock's levels, and its rate at kT = 3 eV is 9% above theirs."}, "in_ωB97M-V": {"dipole_moment_D": 1.29, "mean_polarisability_Å³": 7.7}, "atoms_in_ωB97X-D3(BJ)_Å": "Si 0.000 0.000 0.000; F 0.967 0.177 -1.270; Br 1.263 -1.331 1.288", "run_times": ["ωB97X-D3(BJ) relaxations of a neutral species, with its vibrations, and its single points in four functionals and with spin–orbit coupling, and its ions at that structure, its Hartree–Fock orbitals and its dipole in small fields, in PySCF (3 atoms): 115 s on 4 vCPUs (Intel Xeon).", "ωB97X-D3(BJ) single points of a neutral and its cation, with the neutral's Hartree–Fock orbitals and G0W0 levels, in PySCF (3 atoms): 22 s on 4 vCPUs (AMD EPYC)."]}